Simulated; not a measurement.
{"formula": "Ca3BiO3Cl3", "space_group": "Pnma", "property": "elastic stiffness", "method": {"name": "r²SCAN, from the stresses under strains of about 1% with the atoms relaxed, at 0 K", "program": "dft", "known_error": "In our tests of r²SCAN on semiconductors and insulators without moments, the bulk modulus was typically 6% from the measured one (167 crystals), and the shear modulus 4%, mostly too high (57)."}, "notes": ["The constants are the independent ones, in Voigt's notation, with x along a and y in the plane of a and b.", "The first three moduli are a polycrystal's, as Hill's means of Reuss's and Voigt's bounds, and they give the sound speeds and the Debye temperature. The hydrostatic bulk modulus is a single crystal's, in the limit of zero pressure. The minimum conductivity is Cahill's estimate of what vibrations alone would carry in the same solid fully disordered, at high temperature, and isn't the crystal's.", "An elastically stable crystal can still have unstable vibrations.", "The values leave out spin–orbit coupling.", "The remaining notes are on the crystal's structure and ground state.", "With spin–orbit coupling a gap in r²SCAN is usually too narrow, so it needn't be nearer the real one than the gap without."], "caution": "The crystal's structure or ground state is in some doubt; see the notes after the results.", "structure": {"cell": {"a": 6.43, "b": 10.67, "c": 11.619}, "sites": [["Ca", "4c", 0.1445, 0.25, -0.0015], ["Ca", "8d", 0.1386, 0.0764, 0.6154], ["Bi", "4c", 0.111, 0.25, 0.3729], ["O", "4c", 0.2908, 0.25, 0.523], ["O", "8d", 0.0812, 0.6176, 0.5477], ["Cl", "4c", 0.345, 0.25, 0.7914], ["Cl", "8d", 0.0413, 0.5277, 0.8441]], "relaxed_in": "r²SCAN", "starting_structure": "a calculated one from the Materials Cloud three-dimensional crystals database, as copied in the data set Massive Atomic Diversity"}, "values": {"bulk_modulus_GPa": 43.2, "shear_modulus_GPa": 17.5, "young_modulus_GPa": 46.3, "poisson_ratio": 0.32, "elastically_stable": true, "elastic_constants_GPa": {"C11": 98.8, "C12": 44.2, "C13": 14.1, "C22": 105, "C23": 30.8, "C33": 48.7, "C44": 12.9, "C55": 9.2, "C66": 20.5}, "density_g_per_cm3": 4.03, "hydrostatic_bulk_modulus_GPa": 38.4, "bulk_modulus_bounds_GPa": [38.4, 47.9], "shear_modulus_bounds_GPa": [15.6, 19.4], "universal_anisotropy_index": 1.5, "bulk_over_shear_modulus": 2.46, "young_moduli_along_x_y_z_GPa": [80.2, 72.9, 39.7], "linear_compressibilities_along_x_y_z_per_TPa": [6.97, 1.41, 17.6], "longitudinal_sound_speed_km_per_s": 4.06, "transverse_sound_speed_km_per_s": 2.09, "mean_sound_speed_km_per_s": 2.34, "debye_temperature_K": 256, "minimum_lattice_thermal_conductivity_W_per_m_K": 0.62}, "ground_state": {"method": "r²SCAN", "program": "dft", "energy_above_hull_meV_per_atom": 0, "magnetic_order": "none"}, "notes_on_the_results": {"notes": ["The remaining notes are on the crystal's structure and ground state.", "The ground state's band edges weren't searched for again with spin–orbit coupling, so its gap with that may be too wide.", "Without spin–orbit coupling, a wide gap in r²SCAN of an oxide of Bi is typically within about 10% of the measured edge of absorption."]}, "run_times": {"this_property": ["r²SCAN relaxation in a fixed cell for the elastic constants, 7 runs (40 atoms, 24 k-points): from 39 s (5 steps) to 1.9 min (6 steps) on 16 vCPUs (Intel Xeon), summing to 8.2 min."]}}